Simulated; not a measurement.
{"formula": "RbGdSeS", "space_group": "R3m", "property": "effective masses", "method": {"name": "r²SCAN+rVV10 without spin–orbit coupling or phonons, as the bare bands' conductivity masses, averaged over each edge's carriers at 300 K", "program": "The DFT code and BoltzTraP2 26.3.1", "known_error": "We have no test on magnets, whose masses depend strongly on the functional."}, "notes": ["A carrier's mass is the harmonic mean over directions.", "The distance to the next band is the least at one k-point, among the states within 0.1 eV of the edge.", "The masses are averaged over magnetic domains.", "Spin–orbit coupling on its heavy atoms can change the masses markedly.", "The moments are held in their order, which a real crystal may have lost at 300 K. Another order, even of nearly the same energy, can halve or double a heavy mass.", "The remaining notes are on the crystal's structure and ground state.", "The gap in r²SCAN+rVV10 is typically 20 to 30% too narrow, by our tests.", "r²SCAN+rVV10 can choose the wrong magnetic order, or give one to a crystal that really has none."], "structure": {"cell": {"a": 4.164, "c": 23.271}, "sites": [["Rb", "3a", 0, 0, 0], ["Gd", "3a", 0, 0, 0.4948], ["Se", "3a", 0, 0, 0.2309], ["S", "3a", 0, 0, 0.7661]], "relaxed_in": "r²SCAN+rVV10", "starting_structure": "a calculated one from the Open Quantum Materials Database"}, "values": {"electron_mass_mₑ": 0.64, "electron_masses_by_direction_mₑ": {"in the ab plane": 0.59, "along c": 0.77}, "electron_density_of_states_mass_mₑ": 1.1, "effective_density_of_conduction_states_at_300_K_per_cm3": 3e+19, "distance_to_the_next_conduction_band_of_its_spin_eV": 0.26, "hole_mass_mₑ": 0.92, "hole_masses_by_direction_mₑ": {"in the ab plane": 0.66, "along c": 4.5}, "hole_density_of_states_mass_mₑ": 1.7, "effective_density_of_valence_states_at_300_K_per_cm3": 5.6e+19, "distance_to_the_next_valence_band_of_its_spin_eV": 0.01}, "ground_state": {"method": "r²SCAN+rVV10", "program": "dft", "energy_above_hull_meV_per_atom": 4, "magnetic_order": "antiferromagnetic"}, "notes_on_the_results": {"notes": ["The magnetic cell is twice as large as the crystal's primitive cell. That folds the bands, so the next band can be the same one, brought from another wavevector."]}, "run_times": {"this_property": ["r²SCAN+rVV10 single point with band energies, 6 runs (8 atoms, 196 k-points, spin-polarised): from 22 s (bands at 320 k-points) to 60 s (bands at 286 k-points) on 16 vCPUs, summing to 3.7 min.", "BoltzTraP2, band interpolation and Boltzmann transport (8 atoms, 10 bands, 596 irreducible k-points): 30 s on 4 vCPUs (AMD EPYC).", "Together these used 62 vCPU-minutes."]}}